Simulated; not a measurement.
{"material": "amorphous Hf₃₈Al₃₄Si₂₈ oxynitride with 12% N", "family": "amorphous high-κ oxides", "design": {"base": "Hf", "second": "Si", "second_percent": 28, "third": "Al", "third_percent": 34, "fourth": null, "fourth_percent": 0, "nitrogen": 12}, "nominal_atomic_percent": {"Al": 12.47, "Hf": 13.94, "N": 7.6, "O": 55.72, "Si": 10.27}, "method": "One cell of this glass, which learned potentials quenched from the melt and DFT then relaxed. One cell's values scatter about the glass's. Springs kept the hot anions from pairing. So fast a quench leaves more disorder than a real glass has, and the composition may really crystallise or unmix. VASP then calculated the cells in r²SCAN+rVV10 at one k-point, without spin. A cell counts as relaxed if no force is over 0.15 eV/Å. A learned potential proposes how the ions follow a strain or a field, and directions in which it slides are pinned. That can leave one cell's modulus a fifth too high. The moduli are Voigt's averages, an upper bound. Neighbours are counted within 1.32 times the cation's usual distance to its three nearest anions, and their means are over the cations. The mean bond length averages each kind of bond's median. The formation energy is from the elements' crystals and molecules, whose runs had their own cutoff and k-meshes, with no correction. The electrons' responses are plain r²SCAN's. The spectrum is of independent electrons on a finer mesh, with the empty bands raised by HSE06's shift. Tauc's line is fitted where α is 30,000 to 200,000 per cm, and no gap is given where it ends well below the cells' lowest transitions. The index is at 633 nm, from ε∞ in a finite field, with that spectrum's dispersion.", "check_against_measurements": {"summary": "Against measurements on dense films and bulk glasses of oxides and oxynitrides, this method's mean error, and its root-mean-square error in a change, were: density 1% low and 5% (45 cases); Young's modulus 18% low and 21% (29 cases); index 1% high and 3% (34 cases); dielectric constant κ 3% low and 37% (76 cases); Tauc gap 13% low and 23% (31 cases, and 1 with no value). Over amorphous materials of all sorts, they were 1% high and 2% for 50 bond lengths, and 1% high and 13% for 53 coordination numbers. No formation energy or thermal conductivity was compared.", "properties": {"density": {"bar": "met", "least_change_taken_as_resolved": "12%"}, "Young's modulus": {"bar": "missed, with an error in a change of 21% (23% among films), against a bar of 11% and 64% for predicting no change", "least_change_taken_as_resolved": "26%"}, "refractive index": {"bar": "missed, with an error in a change of 4.1% among films, against a bar of 3.5% and 19% for predicting no change", "least_change_taken_as_resolved": "7%"}, "dielectric constant κ": {"bar": "missed, with an error in a change of 37% (45% among films), against a bar of 15% and 90% for predicting no change", "least_change_taken_as_resolved": "57%"}, "Tauc gap": {"bar": "missed, with an error in a change of 23%, against a bar of 9% and 39% for predicting no change", "least_change_taken_as_resolved": "26%"}, "mean bond length": {"bar": "missed, with an error in a change of 2.7% among films, against a bar of 2% and 22% for predicting no change", "least_change_taken_as_resolved": "4%"}, "mean coordination number": {"bar": "missed, with an error in a change of 13% (15% among films), against a bar of 10% and 69% for predicting no change", "least_change_taken_as_resolved": "17%"}}}, "atoms_in_the_cell": {"Al": 12, "Hf": 14, "N": 8, "O": 54, "Si": 10}, "density_g_per_cm3": 5.945, "youngs_modulus_gpa": 135.339, "mean_coordination": 4.944, "mean_bond_length_angstrom": 1.918, "formation_energy_ev_per_atom": -3.064, "static_dielectric_constant": 12.842, "refractive_index": 1.915, "tauc_gap_ev": 4.817, "bulk_modulus_gpa": 105.643, "shear_modulus_gpa": 52.601, "electronic_dielectric_constant": 3.57, "hse06_gap_between_levels_at_gamma_ev": 4.824, "failures": [], "structure_from_the_learned_potential": {"cubic_cell_side_angstrom": 10.45, "positions_angstrom": {"Al": [[1.924, 1.71, 9.229], [3.725, 9.464, 5.458], [5.048, 9.469, 2.472], [4.308, 0.595, 10.395], [9.931, 1.132, 4.359], [8.414, 5.818, 2.085], [5.533, 4.463, 7.28], [3.504, 4.542, 4.526], [5.732, 2.706, 1.724], [8.218, 5.079, 6.057], [2.612, 3.107, 1.416], [3.988, 1.707, 4.012]], "Hf": [[6.488, 10.278, 5.069], [7.362, 0.343, 10.214], [1.511, 5.324, 9.643], [0.464, 0.382, 1.155], [2.627, 8.783, 8.52], [9.734, 3.087, 10.029], [0.773, 3.472, 6.341], [8.641, 9.271, 2.776], [0.908, 6.472, 3.456], [7.914, 2.567, 7.477], [4.923, 6.119, 1.483], [8.091, 5.824, 9.368], [2.86, 6.147, 6.677], [5.777, 6.657, 4.417]], "N": [[9.281, 7.525, 1.959], [9.394, 7.503, 9.636], [7.676, 6.59, 5.253], [7.156, 0.786, 6.777], [7.37, 4.713, 7.703], [4.69, 5.378, 5.888], [1.131, 8.901, 0.548], [2.001, 5.576, 4.944]], "O": [[5.736, 1.087, 1.011], [6.774, 6.07, 2.603], [0.11, 2.777, 4.183], [1.579, 4.13, 2.461], [5.53, 0.54, 9.005], [1.901, 4.555, 7.603], [2.871, 0.179, 9.435], [5.759, 1.817, 4.484], [9.72, 5.009, 3.04], [9.918, 4.856, 6.083], [9.833, 2.84, 7.808], [5.546, 2.676, 7.467], [2.014, 1.452, 1.537], [2.263, 0.036, 5.396], [3.437, 7.242, 0.595], [1.865, 1.802, 7.452], [2.007, 6.901, 8.534], [8.384, 4.831, 0.596], [8.511, 9.997, 8.82], [6.161, 6.507, 10.234], [1.108, 9.722, 7.673], [9.313, 8.084, 7.0], [10.236, 7.536, 4.636], [4.437, 4.78, 8.635], [3.301, 4.675, 0.513], [8.781, 0.027, 1.142], [0.815, 6.276, 0.846], [8.281, 9.171, 4.857], [1.435, 3.306, 10.083], [0.239, 1.226, 9.817], [7.183, 7.756, 8.38], [4.591, 8.324, 8.787], [2.145, 7.916, 2.831], [6.382, 9.049, 0.181], [7.899, 2.248, 9.529], [3.756, 2.38, 10.0], [10.043, 4.935, 9.21], [5.661, 3.968, 0.491], [4.103, 2.621, 2.435], [3.072, 2.89, 4.909], [4.935, 7.734, 2.731], [5.394, 8.508, 5.218], [10.339, 10.384, 3.157], [8.179, 1.234, 4.157], [7.064, 3.193, 2.726], [6.701, 9.762, 2.96], [7.653, 3.477, 5.398], [4.66, 0.203, 6.463], [4.276, 10.359, 3.866], [10.399, 1.06, 5.999], [3.07, 8.182, 6.544], [9.943, 2.652, 1.609], [3.746, 9.701, 1.262], [4.431, 5.234, 3.215]], "Si": [[10.337, 7.628, 0.584], [8.872, 7.76, 5.482], [1.319, 0.455, 6.621], [8.723, 8.473, 8.444], [4.379, 3.902, 9.958], [5.961, 7.976, 9.494], [2.608, 8.412, 1.347], [0.082, 3.603, 2.786], [7.192, 2.534, 4.163], [5.612, 1.034, 7.455]]}}, "structure_relaxed_by_dft": {"cubic_cell_side_angstrom": 10.445, "positions_angstrom": {"Al": [[1.926, 1.715, 9.237], [3.694, 9.473, 5.463], [5.028, 9.469, 2.485], [4.312, 0.597, 10.386], [9.926, 1.118, 4.368], [8.409, 5.824, 2.083], [5.545, 4.466, 7.282], [3.513, 4.547, 4.539], [5.732, 2.71, 1.726], [8.218, 5.066, 6.039], [2.605, 3.123, 1.431], [3.972, 1.715, 4.008]], "Hf": [[6.473, 10.261, 5.066], [7.362, 0.354, 10.203], [1.52, 5.323, 9.65], [0.466, 0.385, 1.166], [2.616, 8.773, 8.544], [9.726, 3.089, 10.007], [0.814, 3.484, 6.326], [8.622, 9.277, 2.765], [0.919, 6.445, 3.436], [7.938, 2.55, 7.457], [4.929, 6.115, 1.48], [8.103, 5.829, 9.353], [2.866, 6.153, 6.692], [5.771, 6.661, 4.407]], "N": [[9.273, 7.53, 1.947], [9.425, 7.502, 9.615], [7.671, 6.58, 5.235], [7.141, 0.77, 6.774], [7.382, 4.705, 7.698], [4.699, 5.377, 5.886], [1.144, 8.893, 0.54], [2.006, 5.57, 4.954]], "O": [[5.733, 1.092, 1.012], [6.769, 6.082, 2.598], [0.112, 2.763, 4.186], [1.568, 4.143, 2.476], [5.526, 0.543, 9.001], [1.909, 4.554, 7.61], [2.869, 0.183, 9.438], [5.746, 1.812, 4.468], [9.703, 5.003, 3.041], [9.916, 4.832, 6.064], [9.85, 2.852, 7.819], [5.565, 2.681, 7.463], [2.009, 1.469, 1.544], [2.222, 0.037, 5.401], [3.442, 7.238, 0.581], [1.845, 1.801, 7.453], [2.003, 6.892, 8.535], [8.377, 4.842, 0.595], [8.506, 9.996, 8.811], [6.16, 6.502, 10.23], [1.095, 9.709, 7.695], [9.313, 8.069, 6.981], [10.24, 7.509, 4.619], [4.438, 4.789, 8.631], [3.302, 4.671, 0.52], [8.783, 0.03, 1.134], [0.823, 6.265, 0.872], [8.271, 9.158, 4.842], [1.439, 3.309, 10.094], [0.247, 1.225, 9.819], [7.205, 7.737, 8.381], [4.595, 8.308, 8.76], [2.16, 7.902, 2.835], [6.385, 9.051, 0.161], [7.902, 2.245, 9.513], [3.753, 2.38, 9.979], [10.047, 4.942, 9.219], [5.661, 3.968, 0.491], [4.099, 2.635, 2.437], [3.052, 2.894, 4.914], [4.933, 7.735, 2.722], [5.368, 8.508, 5.215], [10.332, 10.375, 3.156], [8.174, 1.221, 4.158], [7.067, 3.194, 2.722], [6.682, 9.774, 2.957], [7.649, 3.462, 5.392], [4.634, 0.214, 6.459], [4.247, 10.363, 3.865], [10.346, 1.042, 6.023], [3.059, 8.188, 6.553], [9.934, 2.645, 1.607], [3.75, 9.695, 1.255], [4.431, 5.233, 3.219]], "Si": [[10.341, 7.622, 0.586], [8.875, 7.746, 5.461], [1.282, 0.45, 6.637], [8.745, 8.475, 8.431], [4.379, 3.899, 9.95], [5.965, 7.965, 9.477], [2.612, 8.405, 1.348], [0.068, 3.595, 2.79], [7.188, 2.521, 4.156], [5.603, 1.036, 7.448]]}}, "run_times": ["melt and quench on the learned potential PET-MAD-S 1.6 (with VASP's single points, to correct its pressure), 6 runs (98 to 101 atoms): 2,721 to 6,570 s each on 4 vCPUs (AMD EPYC, Intel Xeon).", "r²SCAN+rVV10 relaxation in VASP, 6 runs (98 to 101 atoms): 198 to 379 s each on 16 vCPUs (AMD EPYC, Intel Xeon).", "r²SCAN response to a field in VASP, 4 runs (98 to 101 atoms): 605 to 1,036 s each on 16 vCPUs (AMD EPYC, Intel Xeon).", "r²SCAN+rVV10 force constants in VASP, 4 runs (98 to 101 atoms): 412 to 756 s each on 16 vCPUs (AMD EPYC, Intel Xeon).", "r²SCAN+rVV10 elastic constants in VASP, 6 runs (98 to 101 atoms): 625 to 1,147 s each on 16 vCPUs (AMD EPYC, Intel Xeon).", "HSE06 levels in VASP, 4 runs (98 to 101 atoms): 93 to 172 s each on 16 vCPUs (AMD EPYC, Intel Xeon).", "r²SCAN optical spectrum in VASP, 4 runs (98 to 101 atoms): 305 to 622 s each on 16 vCPUs (AMD EPYC, Intel Xeon)."]}